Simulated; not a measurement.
{"formula": "Ba4TiN4", "space_group": "P-1", "property": "point defect", "of": {"defect": "Nb on Ti's site"}, "method": {"name": "DD-RSH-CAM supercell at one k-point, with the atoms held where r²SCAN left them after a search in PBEsol, and corrected for its size", "program": "VASP 6.6.1, with our DFT code for the band gap and the permittivities, and pydefect 0.10.1 for the correction", "known_error": "Seventeen donors' levels were 0.19 eV from measured ones on average, but the six deeper than 0.1 eV were 0.4 off and the worst 1.7."}, "notes": ["Charges from +1 to −1 were calculated, in a supercell of 54 atoms whose images lie 10.7 Å apart. There, at one mean-value k-point, away from Γ, VASP relaxed ten defect structures with PBEsol, and then, with r²SCAN, the best at each charge that the defect held. A relaxation stops, often at its first step in the second functional, once it is predicted to gain under 4 meV more in the first or 8 meV in the second, and that gain is counted. One that runs out of steps may have up to 50 meV left. The size correction (after Kumagai and Oba) uses a static permittivity of 21 to 31 by axis.", "The remaining notes are on the crystal's structure and ground state.", "The gap in r²SCAN is typically 20 to 30% too narrow, by our tests."], "caution": "Some of these results are doubtful; see the notes after them.", "values": {"stable_charges": null, "transition_levels": null}, "structure": {"cell": {"a": 6.716, "b": 6.79, "c": 9.646, "alpha": 72.2, "beta": 79.42, "gamma": 66}, "sites": [["Ba", "2i", 0.2114, 0.005, 0.0617], ["Ba", "2i", 0.2471, 0.7304, 0.4604], ["Ba", "2i", 0.2697, 0.0766, 0.6542], ["Ba", "2i", 0.2914, 0.5245, 0.8797], ["Ti", "2i", 0.2312, 0.3381, 0.2562], ["N", "2i", 0.035, 0.1746, 0.3177], ["N", "2i", 0.0755, 0.6388, 0.1373], ["N", "2i", 0.4004, 0.3141, 0.4113], ["N", "2i", 0.4591, 0.1807, 0.1267]], "relaxed_in": "r²SCAN", "starting_structure": "a calculated one from the Materials Project"}, "ground_state": {"method": "r²SCAN", "program": "our DFT code", "energy_above_hull_meV_per_atom": 44, "magnetic_order": "none"}, "notes_on_the_results": {"notes": ["VASP then ran DD-RSH-CAM on two of the defect's structures and on the perfect cell, with the atoms held. Those are the states that were stable in r²SCAN or might become so, with any other spin that lay lowest in PBEsol but that neither of the two could hold, and the hybrid hasn't tested any other charge. The valence-band top is the perfect cell's highest level, moved by r²SCAN's step from its k-point to the true top, and the gap of 1.9 eV is DD-RSH-CAM's by our DFT code. DD-RSH-CAM's share of exact exchange falls from 100% at short range to 14% at long range, which is the inverse of the crystal's electronic permittivity, and is half way between at 0.4 Å. Where a band edge is made of d levels whose shell isn't full, DD-RSH-CAM's gap can be far too wide: by 1 to 3 eV in the monoxides from MnO to NiO (Liu et al., 2020, J. Phys.: Condens. Matter 32, 015502). In our tests it is 0.7 eV too wide in TiO₂, whose shell is empty, and in LiCoO₂, whose cobalt has no moment, it is 6.5 eV where HSE06 gives 4.2.", "Its levels in DD-RSH-CAM aren't settled, since at a charge of 0 a carrier has a wide orbital, which in so small a cell gains up to 0.2 eV too much by exchange with itself.", "Counting from the valence-band top, the study from r²SCAN's energies, in HSE06's gap of 1.7 eV, has (+1/0) shallow, about 0.015 eV from the conduction-band bottom by a hydrogen-like model.", "These further numbers aren't settled. By DD-RSH-CAM's own states, at +1 and 0, (+1/0) lies 0.35 eV below the conduction-band bottom. The energy of so spread an electron depends on the cell. At its one k-point, the perfect crystal's lowest empty level lies 0.24 eV above the conduction-band bottom, and the electron gains up to 0.24 eV by exchange with itself."]}, "run_times": {"this_property": ["Our DFT code, r²SCAN DFPT permittivity and Born charges with their ground state (18 atoms, 75 k-points, further k-points of its own for the field's response): 1.8 min on 16 vCPUs (Intel Xeon).", "Our DFT code, RPA@r²SCAN dielectric matrix at one q-point with its ground state (18 atoms, 4 k-points, 1,593 empty bands, 150 eV screening cutoff): 42 s on 16 vCPUs (AMD EPYC).", "Our DFT code, DD-RSH-CAM single point (18 atoms, 48 k-points): 1.8 min on 32 vCPUs (AMD EPYC).", "Our DFT code, DD-RSH-CAM's screened stand-in single point with band energies (18 atoms, 48 k-points, bands at 1 k-point): 4.6 min on 32 vCPUs (Intel Xeon).", "Our DFT code, r²SCAN single point (18 atoms, 24 k-points): 18 s on 4 vCPUs (Intel Xeon).", "Our DFT code, HSE06 single point with band energies (18 atoms, 48 k-points, bands at 1 k-point): 2.6 min on 32 vCPUs (Intel Xeon).", "Our DFT code, r²SCAN single point with band energies (18 atoms, 60 k-points, bands at 4 k-points): 10 s on 16 vCPUs (Intel Xeon).", "Our DFT code, r²SCAN DFPT Γ-point phonons, permittivity and Born charges with their ground state (18 atoms, 75 k-points, further k-points of its own for the field's response): 91 s on 16 vCPUs (AMD EPYC).", "pydefect, finite-size charge corrections, 10 runs: 3 to 4 s each on 4 vCPUs, summing to 33 s.", "Its runs, timed or not, include those on the perfect crystal, and the semilocal search for the defect's structures."]}}